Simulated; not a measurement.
{"formula": "Sr2MgIr2Ga", "space_group": "Ibam", "property": "electric field gradients and quadrupole couplings", "method": {"name": "r²SCAN", "program": "dft", "known_error": "These runs use's own PAW data, which differ from the ground state's."}, "notes": ["The gradients are for atoms at rest. Vzz is the tensor's principal value of largest size. A coupling is the size of eQVzz/h, for the isotope's tabulated quadrupole moment Q (Stone, IAEA, INDC(NDS)-0833, 2021).", "Spin–orbit coupling is left out, which can move the gradients at and beside Ir. In our tests it moved some heavy elements' by next to nothing, and Bi's in Bi₂Se₃ by over half."], "caution": "Some of these results are doubtful; see the notes after them.", "structure": {"cell": {"a": 6.099, "b": 14.653, "c": 6.186}, "sites": [["Sr", "8j", 0.2494, 0.328, 0], ["Mg", "4a", 0, 0, 0.25], ["Ir", "8j", 0.2299, 0.5976, 0], ["Ga", "4b", 0.5, 0, 0.25]], "relaxed_in": "r²SCAN", "starting_structure": "a calculated one from the Alexandria database"}, "values": {"sites": {"Sr": {"Vzz_1e21_V_per_m2": 0.55, "asymmetry": 0.07, "isotope": "87Sr", "quadrupole_coupling_size_MHz": 4.09, "highest_NQR_line_MHz": 0.681}, "Mg": {"Vzz_1e21_V_per_m2": 0.26, "asymmetry": 0.32, "isotope": "25Mg", "quadrupole_coupling_size_MHz": 1.27, "highest_NQR_line_MHz": 0.374}, "Ir": {"Vzz_1e21_V_per_m2": -4.49, "asymmetry": 0.96, "Vzz_axis": "at 38° to its shortest bond (to Ga)", "isotope": "191Ir", "quadrupole_coupling_size_MHz": 88.5, "highest_NQR_line_MHz": 50.6}, "Ga": {"Vzz_1e21_V_per_m2": -0.89, "asymmetry": 0.69, "isotope": "69Ga", "quadrupole_coupling_size_MHz": 3.7, "highest_NQR_line_MHz": 1.99}}}, "ground_state": {"method": "r²SCAN", "program": "dft", "energy_above_hull_meV_per_atom": 51, "magnetic_order": "none"}, "notes_on_the_results": {"notes": ["By Löwdin's projections in the DFT code, Ir's d orbitals hold 8.43 electrons, and dxy + dx²−y² − (dxz + dyz)/2 − dz² is +0.09, with z along the axis of Vzz. These counts move charge from anions to cations, so they compare only between sites with like neighbours, and to about 0.03 electron. A positive imbalance makes Vzz more positive, but uneven p orbitals, which aren't counted, often outweigh it.", "The gradient at Ir is less sure than the known error says.", "At Sr, Mg and Ga, a coarser mesh of k-points may change the gradient by up to a quarter, or by 0.04 × 10²¹ V/m² where it is small.", "Where the asymmetry is near 1, Vzz's sign and axis say little."]}, "run_times": {"this_property": ["r²SCAN single point with electric field gradients (12 atoms, 864 k-points): 2.6 min on 4 vCPUs (Intel Xeon).", "r²SCAN single point with electric field gradients on a coarser k-mesh as a check (12 atoms, 320 k-points): 28 s on 4 vCPUs (Intel Xeon).", "r²SCAN single point (12 atoms, 320 k-points): 17 s on 16 vCPUs (AMD EPYC).", "Together these used 17 vCPU-minutes."]}}